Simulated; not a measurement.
{"formula": "ScInSe2", "space_group": "R-3m", "property": "lattice thermal conductivity", "of": {"temperature_K": 300}, "method": {"name": "the phonons' Boltzmann equation with three-phonon, four-phonon and isotope scattering, and wave-like tunnelling between branches, on forces from r²SCAN+rVV10", "program": "The DFT code, phono3py 4.13 and FourPhonon 1.3, with our own scripts for the force constants", "known_error": "In our tests near 300 K, some in PBEsol, crystals that were too anharmonic for this method or had imaginary modes came out at 0.3 to 4 times the measured value."}, "notes": ["The crystal is taken as perfectly ordered, and any mixing of its elements on one kind of site, as in a solid solution, would usually lower the conductivity, and greatly if their masses differ widely.", "Wavevectors q are in the reciprocal axes of the conventional cell."], "caution": "Some of these results are doubtful; see the notes after them.", "values": {"conductivity_W_per_m_K": null}, "structure": {"cell": {"a": 3.896, "c": 22.827}, "sites": [["Sc", "3a", 0, 0, 0], ["In", "3b", 0, 0, 0.5], ["Se", "6c", 0, 0, 0.2665]], "relaxed_in": "r²SCAN+rVV10", "starting_structure": "a calculated one, made by putting other elements into a structure from the Materials Project or the Crystallography Open Database and relaxing it with the learned potential PET-OMat"}, "ground_state": {"method": "r²SCAN+rVV10", "program": "dft", "energy_above_hull_meV_per_atom": 36, "magnetic_order": "none"}, "notes_on_the_results": {"notes": ["The conductivity isn't settled, since at 300 K the calculated widths of its phonons are on average 17.4% of their frequencies, counting none as over 100%, and we trust this perturbation theory only up to 8%. Without four-phonon scattering, whose calculated rates are unsure once they are so high, the mean width would be 8.0%. The fitted force constants give no imaginary phonon.", "The solution itself came to 0.73 W/(m K), as a mean over directions. That and the figures below may be far off, and count as no values. In our tests, crystals that were too anharmonic mostly came out at 0.4 to 0.9 times their measured conductivities, but CuI at 4 times. The force constants were fitted to the forces in 108 randomly displaced supercells, without the long-range forces of Born charges, for which the crystal's gap in r²SCAN+rVV10 is too narrow.", "By direction, the solution came to 0.91 W/(m K) in the plane of a and b, and 0.38 along c.", "The heat capacity is 1.60 MJ/(m³ K). In displacements as large as classical thermal motion's, the cubic forces are 21% of the harmonic ones. The strongest bonds set that figure, which says little of a loosely held atom. Over all the modes, most of which carry little heat, the phonons' widths are on average 17.4% of their frequencies, and would be 8.0% without four-phonon scattering. Four-phonon collisions make 35% of the scattering of those that carry the heat.", "Half of the heat is carried by phonons below 100 cm⁻¹, and nine tenths below 238, in a spectrum that reaches 290. Half is carried by free paths of over 1.7 nm, in modes that hold 5.6% of the heat capacity. Half is carried by phonons that are faster than 2.1 km/s, and half by those that live longer than 0.79 ps. These medians follow whichever modes still carry the heat, so more scattering can raise them. Those figures are of the mean over directions. In the worst one, half of the heat is carried by modes that hold 0.19% of the heat capacity, and the carriers' velocities have a median component that way of 1.5 km/s, and their lifetimes a median of 4.0 ps. In the best, those are 4.1%, 1.6 km/s and 0.77 ps.", "By frequency, in steps of 50 cm⁻¹ from zero, the shares of the heat are 32, 18, 13, 6, 25 and 6%. By branch, counted from the lowest at each wavevector, the first 6 carry 9, 12, 14, 6, 8 and 10%, and the other 6 together 41%.", "These are the 8 modes with the largest shares of the heat on this mesh of 3,969 wavevectors, each with its number of equivalent wavevectors, its frequency, speed and lifetime, and their joint share: branch 3 at q = (1/21, 0, 0), ×6, 19 cm⁻¹, 4.0 km/s, 14 ps, 4.0%; branch 2 at q = (1/21, 0, 0), ×6, 12 cm⁻¹, 2.5 km/s, 28 ps, 3.3%; branch 3 at q = (0, 0, 1/3), ×2, 20 cm⁻¹, 4.1 km/s, 16 ps, 2.0%; branch 2 at q = (1/21, 0, 1/3), ×6, 15 cm⁻¹, 2.4 km/s, 18 ps, 1.6%; branch 3 at q = (0, 1/21, 1/3), ×6, 25 cm⁻¹, 3.7 km/s, 5.8 ps, 1.3%; branch 2 at q = (1/21, 1/21, 1/3), ×12, 22 cm⁻¹, 2.5 km/s, 7.5 ps, 1.2%; branch 1 at q = (1/21, 0, 0), ×6, 10 cm⁻¹, 2.3 km/s, 12 ps, 1.2%; branch 1 at q = (0, 1/21, 1/3), ×6, 15 cm⁻¹, 2.3 km/s, 9.6 ps, 0.9%. The modes nearest Γ also stand for the longer waves that the mesh misses, so their shares, and those of the lowest frequencies, depend on the mesh. The four-phonon rates are sampled at random, so the lifetime and share of a mode that is scattered mostly that way can be far off.", "It would be 63% higher without four-phonon scattering, the same with one isotope of each element, and the same by relaxation times. Tunnelling between modes gives 20% of it, or 0.15 W/(m K), which is left out of the shares of the heat above. Our own correction for the longest sound waves, which phono3py's mesh samples poorly, gives 6% of the conductivity. In grains of 100 nm, whose walls scatter every phonon, it is 0.68 W/(m K), or 93% as much. Of the heat in those grains, tunnelling aside, half is carried below 108 cm⁻¹ and nine tenths below 242, and the lowest three branches carry 30%. With the bulk crystal's tunnelling, the conductivity within such a grain is 0.86 W/(m K) along a, 0.86 along b and 0.34 along c. Tunnelling isn't calculated again for the mean values without four-phonon scattering, with one isotope of each element and in grains, but is held at 0.15 W/(m K).", "By the fitted force constants, the lowest optical mode at Γ is 47 cm⁻¹, moving the atoms mostly perpendicular to c, with 64% of its kinetic energy on In and 28% on Se; and the lowest mode of the waves that double the cell, at q = (0, 1/2, 1), is 21 cm⁻¹, moving the atoms mostly along c, with 100% of its kinetic energy on In. Under 40 cm⁻¹ the fit can be off by tens of cm⁻¹, and can hide a weak instability.", "At 300 K its phonons are strongly damped. Heat then also shifts their frequencies, which is left out, and can change the value by a third or more.", "A separate calculation of its harmonic spectrum, by frozen waves, found no imaginary mode at its own wavevectors.", "The remaining notes are on the crystal's structure and ground state.", "In r²SCAN+rVV10, a gap as narrow as this crystal's is often half the real one, or less."]}, "run_times": {"this_property": ["Drawing of randomly displaced supercells: 1 s on 4 vCPUs (Intel Xeon).", "r²SCAN+rVV10 single point, 112 runs: from 8 s (16 atoms, 48 k-points) to 72 s (32 atoms, 36 k-points) on 16 vCPUs, summing to 42 min.", "phono3py and FourPhonon, phonon Boltzmann transport with three-phonon scattering and randomly sampled four-phonon processes, after a fit of force constants to given forces (4 atoms, 3,969 three-phonon q-points): 4.6 min on 16 vCPUs (Intel Xeon).", "Together these used 13 vCPU-hours."]}}